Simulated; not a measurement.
{"formula": "Ti2AgN", "space_group": "Pmmn", "property": "relaxed structure and formation energy", "method": {"name": "r²SCAN", "program": "dft", "known_error": "On compounds other than oxides and halides in our tests, it missed measured formation enthalpies by 0.06 eV per atom and volumes by 1.6% on average. Its competing phases and elements may have used any of our builds. Put on one zero, their energies agreed within 0.13 meV per atom in nine of ten, but about one magnetic run in fifty ended in another state."}, "notes": ["A learned potential took the relaxation's first steps, and DFT finished it. No distortion of lower symmetry was looked for, except any that an order of spins or orbitals brings, so the crystal may be unstable against one.", "The hull is built from a list of measured and predicted phases of these elements, in the same method. Most of those were relaxed by a learned potential and then loosely by DFT, which in a few left the potential's cell as it was.", "In our tests the cohesive energies of 22 transition metals missed by 0.4 eV per atom on average, and a compound carries its elements' errors in proportion.", "The states at the Fermi level are averaged over about 0.1 eV.", "A label such as Ti1 counts that element's sites, in the structure's order.", "The formation energy is relative to ω-Ti (lower in r²SCAN than its usual form), fcc Ag and N₂ molecules.", "Our list of phases has no other structure of this formula, so none was compared."], "structure": {"origin_choice": 2, "cell": {"a": 3.015, "b": 4.098, "c": 8.688}, "sites": [["Ti", "2a", 0.25, 0.25, 0.0718], ["Ti", "2a", 0.25, 0.25, 0.745], ["Ag", "2a", 0.25, 0.25, 0.4165], ["N", "2b", 0.25, 0.75, 0.0967]], "relaxed_in": "r²SCAN", "before_relaxation": {"source": "a calculated one from the Alexandria database", "space_group": "Pmmn", "origin_choice": 2, "cell": {"a": 3.033, "b": 4.13, "c": 8.743}, "sites": [["Ti", "2a", 0.25, 0.25, 0.0712], ["Ti", "2a", 0.25, 0.25, 0.7457], ["Ag", "2a", 0.25, 0.25, 0.4152], ["N", "2b", 0.25, 0.75, 0.0966]]}}, "values": {"formation_energy_eV_per_atom": -1.057, "energy_above_hull_meV_per_atom": 36, "cohesive_energy_eV_per_atom": 5.31, "band_gap_eV": 0.0, "states_at_fermi_level_per_eV_per_atom": 0.31, "unenhanced_sommerfeld_coefficient_mJ_per_K2_per_mol_of_atoms": 0.74, "density_g_per_cm3": 6.73, "volume_Å3_per_atom": 13.42, "magnetic_order": "none", "dimensions_of_bonding": 3, "is_polar": false, "nearest_neighbours_Å": {"Ti–N": 2.04, "Ti–Ag": 2.85}, "neighbours": {"Ti1": "4 N (2 at 2.06 and 2 at 2.10 Å), 11 Ti at 2.83 to 3.01 Å and 1 Ag at 2.99 Å", "Ti2": "2 N at 2.04 Å (95° apart), 7 Ti (1 at 2.84, 4 at 3.00 and 2 at 3.01 Å) and 5 Ag (1 at 2.85 and 4 at 2.90 Å)", "Ag": "6 Ti (1 at 2.85, 4 at 2.90 and 1 at 2.99 Å) and 6 Ag (4 at 2.93 and 2 at 3.01 Å)", "N": "6 Ti (2 at 2.04, 2 at 2.06 and 2 at 2.10 Å) [NTi₆ octahedron, angles 86 to 95°]"}, "lowest_mixture_of_other_formulas": [{"formula": "Ti2N", "space_group": "P4_2/mnm", "share_of_atoms": 0.75, "formation_energy_eV_per_atom": -1.458, "structure_is_from": "the Materials Project"}, {"formula": "Ag", "share_of_atoms": 0.25}], "energy_above_that_mixture_meV_per_atom": 36}, "notes_on_the_results": {"notes": ["Through its 4 N, Ti1 shares edges with 5 Ti, and corners with 10 Ti (Ti–N–Ti 92 to 178°). Through its 2 N, Ti2 shares an edge with 1 Ti, and corners with 8 Ti (Ti–N–Ti 94 to 178°). That count leaves out Ag.", "No lower state came from starting with parallel or opposed spins."]}, "run_times": {"relaxation_and_ground_state": ["The learned potential PET-MAD, first guess at the structure, which DFT may not use (8 atoms): 19 s on 4 vCPUs (AMD EPYC).", "r²SCAN single point, 9 runs: from 9 s (8 atoms, 280 k-points, light settings) to 30 s (16 atoms, 140 k-points, spin-polarised, light settings) on 4 vCPUs (AMD EPYC), summing to 2.3 min.", "r²SCAN single point, 3 runs (16 atoms, 144 k-points, spin-polarised, light settings): 10 to 14 s each on 16 vCPUs (AMD EPYC), summing to 37 s.", "r²SCAN relaxation (8 atoms, 378 k-points, 6 steps): 10 s on 16 vCPUs (AMD EPYC).", "r²SCAN single point with band energies (8 atoms, 420 k-points, bands at 353 k-points): 13 s on 16 vCPUs (AMD EPYC).", "Together these used 27 vCPU-minutes."]}}